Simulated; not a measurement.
{"formula": "CrPoBr", "space_group": "P3m1", "property": "magnetic ground state among collinear orders", "method": {"name": "r²SCAN+rVV10", "program": "dft", "known_error": "On insulators without a U in our tests, it told rightly whether a magnet has a net moment or is an antiferromagnet in 124 of 135, missed measured ordered moments by 0.4 μB on average, and gave an order to 9 of 22 that really have none."}, "notes": ["The moments are spins alone, and a site's is that within a sphere whose radius is about 0.4 of its atom's shortest bond.", "The values with spin–orbit coupling rest on a further run, with no atom moved and the spins started along c. All the others leave it out.", "Nearly all the compounds of Po from which the hull is built are copies of like elements' compounds, so a missing competing phase is likelier than usual.", "Without spin–orbit coupling, the gap in r²SCAN+rVV10 of a compound of Pb, Bi or Po can be far wider than the real one, as it is in PbTe and Bi₂Te₃.", "With spin–orbit coupling a gap in r²SCAN+rVV10 is usually too narrow, so it needn't be nearer the real one than the gap without."], "caution": "Some of these results are doubtful; see the notes after them.", "values": {"magnetic_order": "ferromagnetic", "kind_of_order_is_decided_in_this_method": true, "net_moment_μB_per_formula_unit": 3.0, "magnetisation_T": 0.42, "site_moments_μB": {"Cr": 3.27, "Po": -0.27}, "with_spin_orbit": {"sizes_of_spin_moments_μB": {"Cr": 3.34, "Po": 0.25}, "net_spin_moment_μB_per_formula_unit": 3.15}, "without_it_on_the_same_k_points": {"sizes_of_spin_moments_μB": {"Cr": 3.27, "Po": 0.27}, "net_spin_moment_μB_per_formula_unit": 3.0}, "list_of_orders": [{"order": "parallel spins", "energy_meV_per_magnetic_atom": 0}, {"order": "spins opposed in none of the Cr–Cr pairs at 3.84 Å, all at 6.53 Å and none at 6.65 Å", "energy_meV_per_magnetic_atom": 2.0}, {"order": "spins opposed in 2/3 of the Cr–Cr pairs at 3.84 Å, all at 6.53 Å and 1/3 at 6.65 Å", "energy_meV_per_magnetic_atom": 48}, {"order": "spins opposed in 2/3 of the Cr–Cr pairs at 3.84 Å, none at 6.53 Å and 1/3 at 6.65 Å", "energy_meV_per_magnetic_atom": 48}]}, "structure": {"cell": {"a": 3.842, "c": 6.533}, "sites": [["Cr", "1a", 0, 0, 0], ["Po", "1b", "1/3", "2/3", 0.2541], ["Br", "1c", "2/3", "1/3", 0.7728]], "relaxed_in": "r²SCAN+rVV10", "starting_structure": "a guess, made by putting other elements into another crystal's structure, with its cell estimated from like compounds, by learned potentials and a fit to DFT's volumes"}, "ground_state": {"method": "r²SCAN+rVV10", "program": "dft", "energy_above_hull_meV_per_atom": 0}, "notes_on_the_results": {"notes": ["By their coarse meshes of k-points, the list's energies can be several meV off.", "This is the lowest state found from ten collinear starts. The list's distances and energies, per Cr, are from rougher runs with fewer k-points, on the structure relaxed from parallel spins. With the two compared states relaxed and with the full k-points, the best other state lies 2.0 meV per Cr higher. The list leaves out further states, from +83 up."]}}